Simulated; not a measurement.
{"series": "The ions of MoFClₙ, in the gas", "what_changes": "the number of Cl ligands, n", "about": "These values are gathered from the members' own records, and the series may have further members that aren't given here. A pair of members is compared in the methods that have both. The methods disagree on it if two put it in opposite orders, each by more than any stated margin, and it's otherwise too close to tell if one is within that margin. Signs are counted likewise. A percentage is null where the mean size is within the margin. Agreement between methods doesn't show that they're right.", "quantities": [{"quantity": "the vertical ionisation energy, in eV", "methods_and_checks": ["Single points in PySCF, in a triple-zeta basis with diffuse functions (quadruple zeta for CCSD(T)), on ωB97X-D3(BJ) structures, with a shared spin–orbit shift and, unless the value is vertical, zero-point energy. A member may never have been made. The check that follows covers only the members that are marked as within it. On 24 measured vertical ionisation energies of transition metals' compounds (d⁰ and d¹⁰ halides and oxides, metallocenes and two carbonyls), ωB97M-V is off by a mean of 0.22 eV (2.3%), which passes the limit of 5% that was set beforehand, as do its trends."], "members": [{"member": "MoF", "ωB97M-V": 7.91, "PBE0-D3(BJ)": 8.11, "r²SCAN-D4": 8.31, "B2GP-PLYP-D3(BJ)": 7.95, "CCSD(T)": 8.05}, {"member": "MoFCl", "note": "In r²SCAN-D4, MoFCl⁺ at the neutral's structure slid away from the electronic state that it started in.", "ωB97M-V": 8.89, "PBE0-D3(BJ)": 8.97, "r²SCAN-D4": 8.83, "B2GP-PLYP-D3(BJ)": 8.93, "CCSD(T)": 9.02}, {"member": "MoFCl2", "ωB97M-V": 9.48, "PBE0-D3(BJ)": 9.39, "r²SCAN-D4": 9.11, "B2GP-PLYP-D3(BJ)": 9.27, "CCSD(T)": 9.35}, {"member": "MoFCl3", "ωB97M-V": 9.34, "PBE0-D3(BJ)": 9.18, "r²SCAN-D4": 8.87, "B2GP-PLYP-D3(BJ)": 8.93, "CCSD(T)": 9.09}, {"member": "MoFCl4", "note": "ωB97M-V is 0.41 eV from CCSD(T) for this value, so the main value is unsure. CCSD(T) is unsure, since its triples move it by 0.72 eV for this value.", "ωB97M-V": 9.82, "PBE0-D3(BJ)": 9.51, "r²SCAN-D4": 9.11, "B2GP-PLYP-D3(BJ)": 9.11, "CCSD(T)": 9.41}, {"member": "MoFCl5", "note": "In the reference determinant of B2GP-PLYP-D3(BJ), MoFCl5⁺ at the neutral's structure is a mixture of spins (⟨S²⟩ is 0.98, against 0.75 for a pure doublet), which makes B2GP-PLYP-D3(BJ) less sure.", "ωB97M-V": 11.27, "PBE0-D3(BJ)": 10.88, "r²SCAN-D4": 10.62, "B2GP-PLYP-D3(BJ)": 11.21, "CCSD(T)": 11.09}], "agreement": {"margin": 0.05, "all methods": {"on_each_member's_sign": {"agree": 6, "disagree": 0}, "on_each_pair's_order": {"agree": 13, "disagree": 1, "too_close_to_tell": 1}}, "PBE0-D3(BJ) against ωB97M-V": {"on_each_member's_sign": {"agree": 6, "disagree": 0}, "on_each_pair's_order": {"agree": 15, "disagree": 0}, "mean_difference": -0.112, "mean_absolute_difference_as_percent_of_the_mean_size": 2.2, "mean_absolute_difference_in_changes_between_members_as_percent_of_their_mean_size": 21.2}, "r²SCAN-D4 against ωB97M-V": {"on_each_member's_sign": {"agree": 6, "disagree": 0}, "on_each_pair's_order": {"agree": 13, "disagree": 0, "too_close_to_tell": 2}, "mean_difference": -0.31, "mean_absolute_difference_as_percent_of_the_mean_size": 4.7, "mean_absolute_difference_in_changes_between_members_as_percent_of_their_mean_size": 37.6}, "B2GP-PLYP-D3(BJ) against ωB97M-V": {"on_each_member's_sign": {"agree": 6, "disagree": 0}, "on_each_pair's_order": {"agree": 13, "disagree": 1, "too_close_to_tell": 1}, "mean_difference": -0.218, "mean_absolute_difference_as_percent_of_the_mean_size": 2.6, "mean_absolute_difference_in_changes_between_members_as_percent_of_their_mean_size": 26.6}, "CCSD(T) against ωB97M-V": {"on_each_member's_sign": {"agree": 6, "disagree": 0}, "on_each_pair's_order": {"agree": 15, "disagree": 0}, "mean_difference": -0.117, "mean_absolute_difference_as_percent_of_the_mean_size": 2.2, "mean_absolute_difference_in_changes_between_members_as_percent_of_their_mean_size": 20.0}}}, {"quantity": "the adiabatic ionisation energy, in eV", "methods_and_checks": ["Single points in PySCF, in a triple-zeta basis with diffuse functions (quadruple zeta for CCSD(T)), on ωB97X-D3(BJ) structures, with a shared spin–orbit shift and, unless the value is vertical, zero-point energy. A member may never have been made. Each ion has the lowest form that any start reached. Other isomers weren't searched for, and may lie lower. The check that follows covers only the members that are marked as within it. On 23 measured adiabatic ionisation energies of transition metals' compounds (small oxides, carbonyls, Cp compounds and three monofluorides), ωB97M-V is off by a mean of 0.22 eV (2.9%), which passes the limit of 5% that was set beforehand, as do its trends."], "members": [{"member": "MoF", "ωB97M-V": 7.86, "PBE0-D3(BJ)": 8.05, "r²SCAN-D4": 8.26, "B2GP-PLYP-D3(BJ)": 7.9, "CCSD(T)": 8.01}, {"member": "MoFCl", "ωB97M-V": 8.75, "PBE0-D3(BJ)": 8.74, "r²SCAN-D4": 8.64, "B2GP-PLYP-D3(BJ)": 8.67, "CCSD(T)": 8.71}, {"member": "MoFCl2", "ωB97M-V": 9.18, "PBE0-D3(BJ)": 9.08, "r²SCAN-D4": 8.88, "B2GP-PLYP-D3(BJ)": 9.01, "CCSD(T)": 9.11}, {"member": "MoFCl3", "ωB97M-V": 9.11, "PBE0-D3(BJ)": 8.95, "r²SCAN-D4": 8.74, "B2GP-PLYP-D3(BJ)": 8.8, "CCSD(T)": 8.95}, {"member": "MoFCl4", "ωB97M-V": 9.55, "PBE0-D3(BJ)": 9.3, "r²SCAN-D4": 9.0, "B2GP-PLYP-D3(BJ)": 9.02, "CCSD(T)": 9.27}, {"member": "MoFCl5", "ωB97M-V": 10.09, "PBE0-D3(BJ)": 10.04, "r²SCAN-D4": 10.07, "B2GP-PLYP-D3(BJ)": 10.12, "CCSD(T)": 10.15}], "agreement": {"margin": 0.05, "all methods": {"on_each_member's_sign": {"agree": 6, "disagree": 0}, "on_each_pair's_order": {"agree": 14, "disagree": 0, "too_close_to_tell": 1}}, "PBE0-D3(BJ) against ωB97M-V": {"on_each_member's_sign": {"agree": 6, "disagree": 0}, "on_each_pair's_order": {"agree": 15, "disagree": 0}, "mean_difference": -0.0633, "mean_absolute_difference_as_percent_of_the_mean_size": 1.4, "mean_absolute_difference_in_changes_between_members_as_percent_of_their_mean_size": 19.8}, "r²SCAN-D4 against ωB97M-V": {"on_each_member's_sign": {"agree": 6, "disagree": 0}, "on_each_pair's_order": {"agree": 15, "disagree": 0}, "mean_difference": -0.158, "mean_absolute_difference_as_percent_of_the_mean_size": 3.2, "mean_absolute_difference_in_changes_between_members_as_percent_of_their_mean_size": 44.0}, "B2GP-PLYP-D3(BJ) against ωB97M-V": {"on_each_member's_sign": {"agree": 6, "disagree": 0}, "on_each_pair's_order": {"agree": 14, "disagree": 0, "too_close_to_tell": 1}, "mean_difference": -0.17, "mean_absolute_difference_as_percent_of_the_mean_size": 2.1, "mean_absolute_difference_in_changes_between_members_as_percent_of_their_mean_size": 29.1}, "CCSD(T) against ωB97M-V": {"on_each_member's_sign": {"agree": 6, "disagree": 0}, "on_each_pair's_order": {"agree": 15, "disagree": 0}, "mean_difference": -0.0567, "mean_absolute_difference_as_percent_of_the_mean_size": 1.4, "mean_absolute_difference_in_changes_between_members_as_percent_of_their_mean_size": 20.9}}}, {"quantity": "the adiabatic electron affinity, in eV", "methods_and_checks": ["Single points in PySCF, in a triple-zeta basis with diffuse functions (quadruple zeta for CCSD(T)), on ωB97X-D3(BJ) structures, with a shared spin–orbit shift and, unless the value is vertical, zero-point energy. A member may never have been made. Each ion has the lowest form that any start reached. Other isomers weren't searched for, and may lie lower. The check that follows covers only the members that are marked as within it. On 36 measured adiabatic electron affinities of transition metals' compounds (mostly oxides and carbonyls, with only two halides), ωB97M-V is off by a mean of 0.20 eV (9.8%), which passes the limit of 12% that was set beforehand, as do its trends."], "members": [{"member": "MoF", "note": "The methods disagree on the spin of MoF⁻: the septet is lower in r²SCAN-D4, by up to 0.07 eV. The relaxed MoF⁻ is taken as the quintet in every method.", "ωB97M-V": 0.88, "PBE0-D3(BJ)": 0.65, "r²SCAN-D4": 0.61, "B2GP-PLYP-D3(BJ)": 0.79, "CCSD(T)": 0.94}, {"member": "MoFCl", "ωB97M-V": 1.84, "PBE0-D3(BJ)": 1.91, "r²SCAN-D4": 1.87, "B2GP-PLYP-D3(BJ)": 1.89, "CCSD(T)": 1.97}, {"member": "MoFCl2", "ωB97M-V": 2.14, "PBE0-D3(BJ)": 2.06, "r²SCAN-D4": 1.99, "B2GP-PLYP-D3(BJ)": 2.07, "CCSD(T)": 2.15}, {"member": "MoFCl3", "ωB97M-V": 2.77, "PBE0-D3(BJ)": 2.55, "r²SCAN-D4": 2.4, "B2GP-PLYP-D3(BJ)": 2.55, "CCSD(T)": 2.7}, {"member": "MoFCl4", "ωB97M-V": 4.24, "PBE0-D3(BJ)": 3.95, "r²SCAN-D4": 3.72, "B2GP-PLYP-D3(BJ)": 3.89, "CCSD(T)": 4.08}, {"member": "MoFCl5", "note": "ωB97M-V lies 0.42 eV outside the other functionals' range for this value, so the main value is unsure. In smaller compounds of transition metals where it did so, CCSD(T) usually lay towards the others.", "ωB97M-V": 5.16, "PBE0-D3(BJ)": 4.74, "r²SCAN-D4": 4.41, "B2GP-PLYP-D3(BJ)": 4.49}], "agreement": {"margin": 0.05, "all methods": {"on_each_member's_sign": {"agree": 6, "disagree": 0}, "on_each_pair's_order": {"agree": 15, "disagree": 0}}, "PBE0-D3(BJ) against ωB97M-V": {"on_each_member's_sign": {"agree": 6, "disagree": 0}, "on_each_pair's_order": {"agree": 15, "disagree": 0}, "mean_difference": -0.195, "mean_absolute_difference_as_percent_of_the_mean_size": 7.7, "mean_absolute_difference_in_changes_between_members_as_percent_of_their_mean_size": 10.6}, "r²SCAN-D4 against ωB97M-V": {"on_each_member's_sign": {"agree": 6, "disagree": 0}, "on_each_pair's_order": {"agree": 15, "disagree": 0}, "mean_difference": -0.338, "mean_absolute_difference_as_percent_of_the_mean_size": 12.3, "mean_absolute_difference_in_changes_between_members_as_percent_of_their_mean_size": 17.5}, "B2GP-PLYP-D3(BJ) against ωB97M-V": {"on_each_member's_sign": {"agree": 6, "disagree": 0}, "on_each_pair's_order": {"agree": 15, "disagree": 0}, "mean_difference": -0.225, "mean_absolute_difference_as_percent_of_the_mean_size": 8.5, "mean_absolute_difference_in_changes_between_members_as_percent_of_their_mean_size": 15.6}, "CCSD(T) against ωB97M-V": {"on_each_member's_sign": {"agree": 5, "disagree": 0}, "on_each_pair's_order": {"agree": 10, "disagree": 0}, "mean_difference": -0.006, "mean_absolute_difference_as_percent_of_the_mean_size": 3.6, "mean_absolute_difference_in_changes_between_members_as_percent_of_their_mean_size": 9.3}}}, {"quantity": "the peak of the total cross section for ionisation by electrons, in Å²", "methods_and_checks": ["The binary-encounter-Bethe (BEB) model, on PySCF's Hartree–Fock orbitals with its threshold moved to DFT's ionisation energy, or on G₀W₀'s levels from ωB97X-D3(BJ). Both have core potentials beyond Ne. On 1 measured peak cross section of a transition metal's compound, BEB on Hartree–Fock's levels is off by 0.30 Å² (2.0%), but that is too few to judge."], "members": [{"member": "MoF", "BEB on Hartree–Fock's levels": 6.17, "BEB on G₀W₀'s levels": 7.57}, {"member": "MoFCl", "BEB on Hartree–Fock's levels": 8.64, "BEB on G₀W₀'s levels": 10.1}, {"member": "MoFCl2", "BEB on Hartree–Fock's levels": 10.8, "BEB on G₀W₀'s levels": 12.7}, {"member": "MoFCl3", "BEB on Hartree–Fock's levels": 13.5, "BEB on G₀W₀'s levels": 15.7}, {"member": "MoFCl4", "BEB on Hartree–Fock's levels": 16.0, "BEB on G₀W₀'s levels": 19.0}, {"member": "MoFCl5", "BEB on Hartree–Fock's levels": 18.7, "BEB on G₀W₀'s levels": 22.6}], "agreement": {"BEB on G₀W₀'s levels against BEB on Hartree–Fock's levels": {"on_each_member's_sign": {"agree": 6, "disagree": 0}, "on_each_pair's_order": {"agree": 15, "disagree": 0}, "mean_difference": 2.31, "mean_absolute_difference_as_percent_of_the_mean_size": 18.8, "mean_absolute_difference_in_changes_between_members_as_percent_of_their_mean_size": 19.9}}}, {"quantity": "the mean static electronic polarisability, in Å³", "methods_and_checks": ["ωB97M-V without its VV10 term, in PySCF, with all electrons in x2c-TZVPPall and diffuse functions. The polarisability is the electronic part alone, from the dipole in small static fields. The check that follows covers only the members that are marked as within it. On 16 measured polarisabilities (of hydrides, halides, three metallocenes and OsO4), ωB97M-V is off by a mean of 0.31 Å³ (3.6%), which passes the limit of 6% that was set beforehand, as do its trends."], "members": [{"member": "MoF", "ωB97M-V": 8.7}, {"member": "MoFCl", "ωB97M-V": 8.49}, {"member": "MoFCl2", "ωB97M-V": 9.93}, {"member": "MoFCl3", "ωB97M-V": 12.7}, {"member": "MoFCl4", "ωB97M-V": 16.1}, {"member": "MoFCl5", "ωB97M-V": 19.9}]}]}